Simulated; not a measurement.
{"formula": "SiH4Te", "space_group": "Amm2", "property": "refractive index and optical absorption", "method": {"name": "r²SCAN+rVV10 by independent particles, moved to HSE06's gap, without excitons, local fields, phonons or spin–orbit coupling", "program": "dft", "known_error": "In our tests on 54 crystals with direct gaps over 1.2 eV, it missed the refractive index measured below the gap by 3% on average, while Abbe numbers were about a quarter too high, and absorption near the edge was often only half the measured."}, "notes": ["Local fields would lower the index and the absorption most for light polarised perpendicular to its chains. If p, d or f levels of Te form a band edge, spin–orbit coupling mixes them, which can brighten a weak or forbidden transition, though not one that parity forbids, and can shrink the spread between polarisations.", "The onsets share the error of HSE06's gap. In our tests on 150 semiconductors to which it gave 1 to 4 eV, HSE06 missed the measured gap by 0.3 eV on average, and was up to about 1 eV too narrow in ionic ones.", "Coordinates of k are in the reciprocal axes of the conventional cell.", "The remaining notes are on the crystal's structure and ground state.", "The gap in r²SCAN+rVV10 is typically 20 to 30% too narrow, by our tests."], "structure": {"cell": {"a": 3.817, "b": 7.362, "c": 7.828}, "sites": [["Si", "2a", 0, 0, 0], ["H", "4d", 0, 0.1655, 0.1079], ["H", "4e", 0.5, 0.0508, 0.337], ["Te", "2b", 0.5, 0, 0.7922]], "relaxed_in": "r²SCAN+rVV10", "starting_structure": "a calculated one from the Alexandria database"}, "values": {"refractive_index_at_long_wavelengths": 1.94, "electronic_permittivity": 3.76, "refractive_index_at_589_nm": 2.02, "refractive_index_at_589_nm_by_polarisation": {"along a": 2.3, "along b": 1.79, "along c": 1.93}, "birefringence_at_long_wavelengths": 0.425, "birefringence_at_589_nm": 0.506, "abbe_number": 17, "onset_of_direct_absorption_at_1_per_μm_eV": 3.75, "onset_above_band_gap_eV": 0.49, "onset_of_direct_absorption_at_10_per_μm_eV": 4.64, "direct_absorption_at_589_nm_per_μm": 0, "efficiency_of_an_ideal_solar_cell_0.5_μm_thick_by_direct_absorption_percent": 0.8}, "ground_state": {"method": "r²SCAN+rVV10", "program": "dft", "energy_above_hull_meV_per_atom": 31, "magnetic_order": "none"}, "notes_on_the_results": {"notes": ["Every transition is moved up by 0.57 eV, which makes the least direct gap 3.28 eV, as in HSE06. That is also its band gap, to within 0.02 eV.", "The transition across r²SCAN+rVV10's least direct gap, at the zone-boundary point k = (0, 0, 1), is weak: its Kane energy 2|p|²/m is 0.18 eV, as a mean over polarisations (0.00 along a, 0.54 along b and 0.00 along c). The first transition at that point whose mean Kane energy is 1 eV or more lies 1.33 eV higher.", "Direct absorption that is under 1 per μm, but can still matter in a thick piece, begins at the least direct gap of 3.28 eV.", "Some polarisation reaches 1 per μm at 3.68 eV, and at 3.88 eV all of them do, a spread of 0.21 eV. By axis, it is first reached at 3.68 eV along a, 3.88 eV along b and 3.84 eV along c.", "Up to 10 eV, the mean ε₂, smoothed by 0.1 eV, has peaks of 6.6 at 4.9 eV, 6.6 at 6.2 eV, 7.4 at 7.3 eV and 3.9 at 9.5 eV.", "The remaining notes are on the crystal's structure and ground state.", "The crystal's relaxation began in space group Cm with 6 atoms in the primitive cell, and ended within 0.03 Å of the higher symmetry of space group Amm2."]}, "run_times": {"this_property": ["HSE06 single point with band energies (6 atoms, 90 k-points, bands at 5 k-points): 9 s on 16 vCPUs (Intel Xeon).", "r²SCAN+rVV10 single point with independent-particle optics (6 atoms, 144 k-points, 72-point k-mesh for the optics, 35 bands, k·p interpolation between the k-points): 47 s on 4 vCPUs (Intel Xeon).", "r²SCAN+rVV10 single point with independent-particle optics (6 atoms, 144 k-points, 1 k-point for the optics, 12 empty bands): 19 s on 4 vCPUs (Intel Xeon).", "Together these used 6.8 vCPU-minutes."]}}